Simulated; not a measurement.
{"formula": "(UO2)2(C2O4)(OH)2·2H2O", "space_group": "P-1", "property": "lattice thermal conductivity", "of": {"temperature_K": 300}, "method": {"name": "the phonons' Boltzmann equation with three-phonon, four-phonon and isotope scattering, and wave-like tunnelling between branches, on forces from r²SCAN+rVV10", "program": "The DFT code, phono3py 4.13 and FourPhonon 1.3, with our own scripts for the force constants", "known_error": "Our test against measurement left out runs that failed such a check."}, "notes": ["Wavevectors q are in the reciprocal axes of the conventional cell.", "The vibrations are calculated without spin–orbit coupling, which can shift them with such heavy atoms.", "The remaining notes are on the crystal's structure and ground state.", "Where empty 5f levels set the gap, that in r²SCAN+rVV10 can be far narrower than a hybrid functional's, and we haven't tested it against measurement.", "With spin–orbit coupling a gap in r²SCAN+rVV10 is usually too narrow, so it needn't be nearer the real one than the gap without."], "caution": "Some of these results are doubtful; see the notes after them.", "structure": {"cell": {"a": 5.465, "b": 6.027, "c": 7.703, "alpha": 85.43, "beta": 90.59, "gamma": 83.55}, "sites": [["U", "2i", 0.1363, 0.1539, 0.297], ["H", "2i", 0.0304, 0.647, 0.3149], ["H", "2i", 0.1453, 0.3984, 0.8478], ["H", "2i", 0.2955, 0.7498, 0.4993], ["C", "2i", 0.476, 0.1156, 0.9511], ["O", "2i", 0.0221, 0.467, 0.7601], ["O", "2i", 0.1151, 0.9165, 0.8276], ["O", "2i", 0.1251, 0.8038, 0.4651], ["O", "2i", 0.3282, 0.2576, 0.0205], ["O", "2i", 0.3797, 0.2402, 0.4232], ["O", "2i", 0.4165, 0.854, 0.189]], "relaxed_in": "r²SCAN+rVV10", "starting_structure": "a measured one from the Crystallography Open Database"}, "values": {"conductivity_W_per_m_K": null}, "ground_state": {"method": "r²SCAN+rVV10", "program": "dft", "energy_above_hull_meV_per_atom": 43, "magnetic_order": "none"}, "notes_on_the_results": {"notes": ["The conductivity isn't settled, since much of the heat would pass by tunnelling between modes, which this method overestimates in a crystal of weakly bound layers, chains or molecules.", "The solution itself came to 2.08 W/(m K), as a mean over directions. That and the figures below may be far off, and count as no values. The force constants were fitted to the forces in 142 randomly displaced supercells, with Born charges found by perturbation theory with r²SCAN.", "By direction, the solution came to 2.27 W/(m K) along a, 1.46 along b and 2.47 along c, and its principal values are 1.35, 2.02 and 2.88. The lowest lies 17° from b. The lowest isn't settled, since much of it is tunnelling between modes, which this method overestimates across weakly bound layers or chains. The middle principal value, 2.02, may be too high, since 32% of it is tunnelling between modes, which this method overestimates across weakly bound chains or molecules.", "The heat capacity is 2.10 MJ/(m³ K). In displacements as large as classical thermal motion's, the cubic forces are 18% of the harmonic ones. The strongest bonds set that figure, which says little of a loosely held atom. Over all the modes, most of which carry little heat, the phonons' widths are on average 7.8% of their frequencies, and would be 2.8% without four-phonon scattering. Four-phonon collisions make 27% of the scattering of those that carry the heat.", "Half of the heat is carried by phonons below 37 cm⁻¹, and nine tenths below 96, in a spectrum that reaches 3554 and whose widest gap runs from 1704 to 3093. Half is carried by free paths of over 18 nm, in modes that hold 0.91% of the heat capacity. Half is carried by phonons that are faster than 1.9 km/s, and half by those that live longer than 8.2 ps. These medians follow whichever modes still carry the heat, so more scattering can raise them.", "By frequency, in steps of 20 cm⁻¹ from zero, the shares of the heat are 17, 41, 20, 6, 7, 2, 1, 1 and 1%, with 4% above 180. By branch, counted from the lowest at each wavevector, the first 6 carry 26, 29, 23, 4, 8 and 1%, and the other 60 together 9%.", "These are the 8 modes with the largest shares of the heat on this mesh of 315 wavevectors, each with its number of equivalent wavevectors, its frequency, speed and lifetime, and their joint share: branch 3 at q = (0, 1/7, 0), ×2, 26 cm⁻¹, 3.2 km/s, 30 ps, 3.8%; branch 3 at q = (0, 0, 1/5), ×2, 37 cm⁻¹, 4.0 km/s, 12 ps, 2.7%; branch 3 at q = (1/9, 0, 0), ×2, 24 cm⁻¹, 4.1 km/s, 16 ps, 2.7%; branch 2 at q = (0, 0, 1/5), ×2, 20 cm⁻¹, 2.7 km/s, 22 ps, 2.3%; branch 2 at q = (1/9, 0, 1/5), ×2, 24 cm⁻¹, 3.6 km/s, 16 ps, 2.1%; branch 2 at q = (0, 1/7, 0), ×2, 13 cm⁻¹, 1.7 km/s, 57 ps, 2.0%; branch 3 at q = (0, 1/7, 1/5), ×2, 42 cm⁻¹, 3.8 km/s, 12 ps, 1.9%; branch 2 at q = (1/9, 1/7, 0), ×2, 21 cm⁻¹, 3.1 km/s, 17 ps, 1.8%. The modes nearest Γ also stand for the longer waves that the mesh misses, so their shares, and those of the lowest frequencies, depend on the mesh. The four-phonon rates are sampled at random, so the lifetime and share of a mode that is scattered mostly that way can be far off.", "It would be 36% higher without four-phonon scattering, the same with one isotope of each element, and the same by relaxation times, which treat every collision as resisting the flow. Tunnelling between modes gives 23% of it, or 0.48 W/(m K), which is left out of the shares of the heat above. Our own correction for the longest sound waves, which phono3py's mesh samples poorly, gives 13% of the conductivity. In grains of 100 nm, whose walls scatter every phonon, it is 1.71 W/(m K), or 82% as much. That includes 0.48 W/(m K) of tunnelling, which was calculated again with the walls' scattering added to the modes' widths. Of the heat in those grains, tunnelling aside, half is carried below 41 cm⁻¹ and nine tenths below 111, and the lowest three branches carry 73%. Tunnelling isn't calculated again for the mean values without four-phonon scattering and with one isotope of each element, but is held at 0.48 W/(m K).", "By the fitted force constants, the lowest optical mode at Γ is 66 cm⁻¹, with 75% of its kinetic energy on U and 25% on O; and the lowest mode of the waves that double the cell, at q = (0, 1/2, 0), is 24 cm⁻¹, with 72% of its kinetic energy on U and 24% on O. Under 40 cm⁻¹ the fit can be off by tens of cm⁻¹, and can hide a weak instability. A mode can be low because its atoms are heavy, so these shares needn't show which atom is held most loosely.", "At 300 K its phonons are strongly damped. Heat then also shifts their frequencies, which is left out, and can change the value by a third or more. The widths and the four-phonon share may be too high, and the conductivity too low, since the crystal has stiff bonds, with phonons up to 3554 cm⁻¹, and where such bonds swing, as in a molecular ion, this method can overstate four-phonon scattering. Hydrogen's zero-point motion is large, and its effect on the force constants is left out. In our test, r²SCAN gave LiH 1.5 times its measured conductivity, and NaH 3 times a pressed pellet's.", "A separate calculation of its harmonic spectrum, by frozen waves, found no imaginary mode at its own wavevectors."]}, "run_times": {"this_property": ["Drawing of randomly displaced supercells: 5 s on 4 vCPUs (Intel Xeon).", "r²SCAN+rVV10 single point, 146 runs: from 7 s (66 atoms, 4 k-points) to 38 s (110 atoms, 6 k-points) on 16 vCPUs, summing to 40 min.", "r²SCAN DFPT permittivity and Born charges with their ground state (22 atoms, 60 k-points, 96-point k-mesh for the field's response in a reduced basis, 192-point k-mesh for the sum of the electric susceptibility): 5.3 min on 16 vCPUs (Intel Xeon).", "phono3py and FourPhonon, phonon Boltzmann transport with three-phonon scattering and randomly sampled four-phonon processes, after a fit of force constants to given forces (22 atoms, 315 three-phonon q-points): 14 min on 16 vCPUs (AMD EPYC).", "Together these used 16 vCPU-hours."]}}